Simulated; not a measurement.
{"formula": "AgMgF3", "space_group": "Pnma", "property": "lattice thermal conductivity", "of": {"temperature_K": 300}, "method": {"name": "the phonons' Boltzmann equation with three-phonon, four-phonon and isotope scattering, and wave-like tunnelling between branches, on forces from r²SCAN", "program": "The DFT code, phono3py 4.13 and FourPhonon 1.3, with our own scripts for the force constants", "known_error": "In our tests near 300 K, some in PBEsol, crystals that were too anharmonic for this method or had imaginary modes came out at 0.3 to 4 times the measured value."}, "notes": ["The crystal is taken as perfectly ordered, and any mixing of its elements on one kind of site, as in a solid solution, would usually lower the conductivity, and greatly if their masses differ widely.", "An element's sites are numbered in the order in which the structure lists them.", "Wavevectors q are in the reciprocal axes of the conventional cell.", "The remaining notes are on the crystal's structure and ground state.", "r²SCAN puts Cu's and Ag's filled d levels too high, so such a compound's gap is typically 1 to 2 eV too narrow, and can close."], "caution": "Some of these results are doubtful; see the notes after them.", "values": {"conductivity_W_per_m_K": null}, "structure": {"cell": {"a": 5.539, "b": 7.773, "c": 5.53}, "sites": [["Ag", "4c", 0.015, 0.25, 0.5044], ["Mg", "4a", 0, 0, 0], ["F", "4c", 0.4925, 0.25, 0.4299], ["F", "8d", 0.2307, 0.5364, 0.2694]], "relaxed_in": "r²SCAN", "starting_structure": "a calculated one from the Alexandria database"}, "ground_state": {"method": "r²SCAN", "program": "dft", "energy_above_hull_meV_per_atom": 0, "magnetic_order": "none"}, "notes_on_the_results": {"notes": ["The conductivity isn't settled, since at 300 K the calculated widths of its phonons are on average 8.5% of their frequencies, and we trust this perturbation theory only up to 8%. The fitted force constants give no imaginary phonon.", "The solution itself came to 2.07 W/(m K), as a mean over directions. That and the figures below may be far off, and count as no values. In our tests, crystals that were too anharmonic mostly came out at 0.4 to 0.9 times their measured conductivities, but CuI at 4 times. The force constants were fitted to the forces in 70 randomly displaced supercells, with Born charges found by perturbation theory with r²SCAN.", "By direction, the solution came to 2.07 W/(m K) along a, 1.98 along b and 2.16 along c.", "The heat capacity is 3.02 MJ/(m³ K). In displacements as large as classical thermal motion's, the cubic forces are 22% of the harmonic ones. The strongest bonds set that figure, which says little of a loosely held atom. Over all the modes, most of which carry little heat, the phonons' widths are on average 8.5% of their frequencies. Four-phonon collisions make 23% of the scattering of those that carry the heat.", "Half of the heat is carried by phonons below 254 cm⁻¹, and nine tenths below 410, in a spectrum that reaches 563. Half is carried by free paths of over 1.3 nm, in modes that hold 7.6% of the heat capacity. Half is carried by phonons that are faster than 2.4 km/s, and half by those that live longer than 0.50 ps. These medians follow whichever modes still carry the heat, so more scattering can raise them.", "By frequency, in steps of 50 cm⁻¹ from zero, the shares of the heat are 23, 7, 4, 6, 9, 13, 17, 10, 5 and 4%, with 2% above 500. By branch, counted from the lowest at each wavevector, the first 6 carry 7, 16, 2, 2, 0 and 0%, and the other 54 together 73%.", "These are the 8 modes with the largest shares of the heat on this mesh of 405 wavevectors, each with its number of equivalent wavevectors, its frequency, speed and lifetime, and their joint share: branch 2 at q = (1/9, 0, 1/9), ×4, 25 cm⁻¹, 2.5 km/s, 23 ps, 2.7%; branch 2 at q = (1/9, 0, 0), ×2, 18 cm⁻¹, 2.6 km/s, 33 ps, 2.4%; branch 2 at q = (0, 0, 1/9), ×2, 18 cm⁻¹, 2.6 km/s, 24 ps, 1.8%; branch 1 at q = (0, 1/5, 0), ×2, 22 cm⁻¹, 2.5 km/s, 18 ps, 1.7%; branch 2 at q = (0, 1/5, 0), ×2, 22 cm⁻¹, 2.4 km/s, 17 ps, 1.4%; branch 2 at q = (1/9, 1/5, 1/9), ×8, 33 cm⁻¹, 2.3 km/s, 5.7 ps, 1.2%; branch 2 at q = (1/9, 0, 2/9), ×4, 38 cm⁻¹, 2.1 km/s, 9.5 ps, 0.7%; branch 2 at q = (2/9, 0, 1/9), ×4, 37 cm⁻¹, 2.1 km/s, 9.3 ps, 0.7%. The modes nearest Γ also stand for the longer waves that the mesh misses, so their shares, and those of the lowest frequencies, depend on the mesh. The four-phonon rates are sampled at random, so the lifetime and share of a mode that is scattered mostly that way can be far off.", "It would be 26% higher without four-phonon scattering, 1% higher with one isotope of each element, and 2% lower by relaxation times, which treat every collision as resisting the flow. Tunnelling between modes gives 36% of it, or 0.74 W/(m K), which is left out of the shares of the heat above. Our own correction for the longest sound waves, which phono3py's mesh samples poorly, gives 4% of the conductivity. In grains of 100 nm, whose walls scatter every phonon, it is 1.98 W/(m K), or 96% as much. That includes 0.74 W/(m K) of tunnelling, which was calculated again with the walls' scattering added to the modes' widths. Of the heat in those grains, tunnelling aside, half is carried below 266 cm⁻¹ and nine tenths below 415, and the lowest three branches carry 20%. With tunnelling, the conductivity within such a grain is 1.96 W/(m K) along a, 1.91 along b and 2.08 along c. Tunnelling isn't calculated again for the mean values without four-phonon scattering and with one isotope of each element, but is held at 0.74 W/(m K).", "By the fitted force constants, the lowest optical mode at Γ is 27 cm⁻¹, with 58% of its kinetic energy on F (55% on F2) and 42% on Ag; and the lowest mode of the waves that double the cell, at q = (0, 1/2, 0), is 35 cm⁻¹, with 55% of its kinetic energy on Ag and 44% on F (43% on F2). Under 40 cm⁻¹ the fit can be off by tens of cm⁻¹, and can hide a weak instability. A mode can be low because its atoms are heavy, so these shares needn't show which atom is held most loosely.", "At 300 K its phonons are strongly damped. Heat then also shifts their frequencies, which is left out, and can change the value by a third or more.", "A separate calculation of its harmonic spectrum, by frozen waves, found no imaginary mode at its own wavevectors."]}, "run_times": {"this_property": ["Drawing of randomly displaced supercells: 2 s on 4 vCPUs (AMD EPYC).", "r²SCAN single point, 68 runs: from 7 s (80 atoms, 4 k-points) to 21 s (100 atoms, 2×2×2 k-mesh) on 16 vCPUs (AMD EPYC), summing to 14 min.", "r²SCAN single point, 6 runs (60 atoms, 6 k-points): 17 to 25 s each on 4 vCPUs (AMD EPYC), summing to 2.1 min.", "r²SCAN DFPT permittivity and Born charges with their ground state (20 atoms, 72 k-points, further k-points of its own for the field's response): 37 s on 16 vCPUs (AMD EPYC).", "phono3py and FourPhonon, phonon Boltzmann transport with three-phonon scattering and randomly sampled four-phonon processes, after a fit of force constants to given forces (20 atoms, 405 three-phonon q-points): 5.5 min on 16 vCPUs (AMD EPYC).", "Together these used 5.5 vCPU-hours."]}}